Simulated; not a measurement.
{"material": "Pd(111) on Zr-ended SrZrO₃(101) (orthorhombic perovskite structure)", "family": "metal films on oxides and halides", "design": {"metal": "Pd(111)", "substrate": "SrZrO3(101):Zr"}, "interface": "Pd(111) on Zr-ended SrZrO₃(101) (orthorhombic perovskite structure)", "metal_structure": "fcc", "model": "A clean film on a clean face, at 0 K. It is strained to a common cell with at least six of its atoms to a layer, and never to a smaller one or a multiple of that, even where the two lattices match, so it usually meets the face at many different sites. The work of adhesion is the work to part them, or twice the metal's surface energy if that is less. The contact angle follows from it by the Young–Dupré equation.", "method": "r²SCAN+rVV10 with PAW at 450 eV, in the DFT code. The learned potential PET-MAD searched for the face's reconstruction and the film's placing, and DFT relaxed the lowest that it found, with the ceramic's lower half held and the film's outer layers rigid. There is no dipole correction. Each material's crystal and surface energy, and an insulator's band edges, were calculated once beforehand, and aren't among this design's timed runs.", "check_against_measurements": {"summary": "The work of adhesion was compared with published wetting, mostly read at second hand (Harding 1970, Ogino 1973, Li 1992, Gladkikh 2015, and others). Nearly all is of liquid drops, whose works were divided by 0.78, the median ratio of the liquids' measured tensions to the calculated surface energies. On 46 pairs, changes were 0.73 J/m² off, against 0.84 for predicting none, but changes of substrate alone were no better than predicting none, and Fe, Co and Ni on silica came out about 1 J/m² too low. So the least change is supported only for a change of metal. A single contact angle, fitted to all pairs, does better, at 0.60. Pairs that reacted in the laboratory were left out, though some are allowed here, such as Ti on MgO. The angle was not scored, and the height and the barrier are unchecked. Three pairs that were found later, on Y₂O₃ and BaTiO₃, were missed by 0.4 to 0.6 J/m², and leave those figures nearly as they are. Only 16 of the listed crystals were compared, so the rest are unchecked, as are films of Sb, Bi and compounds.", "properties": {"work of adhesion": {"bar": "missed, with an error in a change of 0.73 J/m² where at most 0.45 was allowed, and 73% of signs right where 80% were needed", "least_change_taken_as_resolved": "0.8 J/m²"}}, "failed": {"a work of adhesion's change between two substrates": "an error in a change of 0.68 J/m², against a bar of 0.45 and 0.60 for predicting no change"}}, "warnings": ["This face's ending names its highest atoms, or an ionic crystal's highest cation, which needn't make up its whole outer plane."], "work_of_adhesion_J_per_m2": 1.42, "work_to_part_J_per_m2": 1.42, "work_to_part_before_sides_relax_J_per_m2": 1.75, "work_to_part_by_PET_MAD_J_per_m2": 1.01, "given_back_as_sides_relax_J_per_m2": {"film": 0.07, "ceramic": 0.26}, "contact_angle_degrees": 104, "metal_surface_energy_J_per_m2": 1.89, "ceramic_surface_energy_mean_of_both_faces_J_per_m2": 1.44, "first_layer_above_highest_ceramic_atom_angstrom": 2.14, "first_layer_to_nearest_ceramic_atom": {"Pd–Sr": {"least_angstrom": 4.35, "mean_angstrom": 4.74, "film_atoms": 21, "film_atoms_near_the_least": 10, "near_means_within_angstrom": 0.35}, "Pd–O": {"least_angstrom": 2.11, "mean_angstrom": 2.78, "film_atoms": 21, "film_atoms_near_the_least": 8, "near_means_within_angstrom": 0.35}, "Pd–Zr": {"least_angstrom": 2.71, "mean_angstrom": 3.04, "film_atoms": 21, "film_atoms_near_the_least": 13, "near_means_within_angstrom": 0.35}}, "in_the_top_angstrom_of_a_cell_of_the_bare_face": "8 O and 4 Zr", "area_angstrom2": 134.3, "film_principal_strains": [0.0296, -0.0527], "angle_as_laid_between_film_shortest_in_plane_bond_and_face_shortest_repeat_degrees": 0.0, "k_mesh": [3, 2, 1], "electron_barrier_with_HSE06_edges_eV": 2.65, "ceramic_HSE06_gap_on_its_mesh_eV": 5.34, "barrier_range_over_the_middle_atoms_eV": 0.67, "barrier_definition": "The bulk's HSE06 conduction edge, lined up on the electrostatic potential at the slab's middle atoms, less the slab's r²SCAN+rVV10 Fermi level. The range is the span of those atoms' line-ups. That span is between single sites of a thin, relaxed slab, and isn't the mean's error. In 173 test designs the innermost atoms alone moved the mean by at most about 0.25 eV.", "bulk_HSE06_and_r2SCAN_edges_seconds_on_16_CPUs": 61, "crystals": ["SrZrO₃ is indexed in Pnma, with a = 5.824 Å, b = 8.187 Å, c = 5.776 Å, as DFT relaxed it. It started from the Crystallography Open Database's entry 1528398, which PET-MAD relaxed first."], "structure_relaxed_by_PET_MAD": {"cell_angstrom": [[0.0, 8.187, 0.0], [-16.406, 0.0, 0.0], [0.0, 0.0, 26.439]], "elements": ["Sr", "Sr", "Sr", "Sr", "O", "O", "O", "O", "O", "O", "O", "O", "Sr", "Sr", "Sr", "Sr", "O", "O", "O", "O", "O", "O", "O", "O", "Zr", "Zr", "Zr", "Zr", "Zr", "Zr", "Zr", "Zr", "O", "O", "O", "O", "O", "O", "O", "O", "Sr", "Sr", "Sr", "Sr", "O", "O", "O", "O", "O", "O", "O", "O", "Sr", "Sr", "Sr", "Sr", "O", "O", "O", "O", "O", "O", "O", "O", "Zr", "Zr", "Zr", "Zr", "Zr", "Zr", "Zr", "Zr", "O", "O", "O", "O", "O", "O", "O", "O", "Pd", "Pd", "Pd", "Pd", "Pd", "Pd", "Pd", "Pd", "Pd", "Pd", "Pd", "Pd", "Pd", "Pd", "Pd", "Pd", "Pd", "Pd", "Pd", "Pd", "Pd", "Pd", "Pd", "Pd", "Pd", "Pd", "Pd", "Pd", "Pd", "Pd", "Pd", "Pd", "Pd", "Pd", "Pd", "Pd", "Pd", "Pd", "Pd", "Pd", "Pd", "Pd", "Pd", "Pd", "Pd", "Pd", "Pd", "Pd", "Pd", "Pd", "Pd", "Pd", "Pd", "Pd", "Pd", "Pd", "Pd", "Pd", "Pd", "Pd", "Pd", "Pd", "Pd", "Pd", "Pd", "Pd", "Pd", "Pd", "Pd", "Pd", "Pd", "Pd", "Pd", "Pd", "Pd", "Pd", "Pd", "Pd", "Pd", "Pd", "Pd", "Pd", "Pd", "Pd"], "positions_angstrom": [[-2.002, 6.142, 5.512], [-10.205, 6.142, 5.512], [-6.499, 6.141, 5.531], [-14.701, 6.141, 5.531], [-3.818, 3.743, 5.502], [-12.02, 3.743, 5.502], [-3.817, 0.35, 5.502], [-12.02, 0.35, 5.502], [-0.202, 4.5, 5.5], [-8.404, 4.5, 5.5], [-0.201, 7.784, 5.501], [-8.404, 7.784, 5.501], [-5.771, 2.047, 5.718], [-13.973, 2.047, 5.718], [-1.976, 2.047, 5.717], [-10.179, 2.047, 5.717], [-7.9, 2.047, 7.051], [-16.103, 2.047, 7.051], [-6.089, 4.44, 7.231], [-14.292, 4.44, 7.231], [-6.089, 7.843, 7.231], [-14.292, 7.843, 7.231], [-3.619, 6.141, 7.321], [-11.822, 6.141, 7.321], [-8.147, 0.014, 7.489], [-16.35, 0.014, 7.489], [-8.147, 4.08, 7.488], [-16.35, 4.08, 7.488], [-4.026, 8.182, 7.489], [-12.229, 8.182, 7.489], [-4.026, 4.1, 7.489], [-12.229, 4.1, 7.489], [-4.418, 2.047, 7.766], [-12.62, 2.047, 7.766], [-1.981, 3.769, 7.832], [-10.184, 3.769, 7.832], [-1.981, 0.325, 7.832], [-10.184, 0.325, 7.832], [-0.16, 6.141, 7.92], [-8.363, 6.141, 7.92], [-6.193, 6.152, 9.551], [-14.387, 6.116, 9.479], [-2.088, 6.153, 9.564], [-10.287, 6.139, 9.615], [-7.814, 3.777, 9.595], [-15.976, 3.757, 9.568], [-7.806, 0.377, 9.614], [-15.989, 0.346, 9.579], [-4.349, 4.405, 9.594], [-12.528, 4.392, 9.613], [-4.332, 7.866, 9.599], [-12.546, 7.839, 9.637], [-1.882, 2.04, 9.707], [-10.026, 2.05, 9.756], [-6.0, 2.081, 9.767], [-14.188, 2.036, 9.795], [-4.0, 2.037, 11.23], [-12.096, 2.02, 11.186], [-1.953, 4.145, 11.029], [-10.164, 4.136, 11.279], [-1.951, 8.14, 11.071], [-10.165, 8.143, 11.259], [-8.167, 6.17, 11.092], [-16.222, 6.154, 11.156], [-3.949, 8.174, 11.582], [-12.208, 8.191, 11.629], [-8.119, -0.044, 11.624], [-16.372, -0.025, 11.567], [-8.117, 4.188, 11.604], [-16.386, 4.136, 11.549], [-3.932, 4.096, 11.576], [-12.215, 4.04, 11.605], [-0.311, 2.061, 11.836], [-8.03, 2.092, 11.866], [-6.005, 4.28, 11.835], [-14.323, 3.837, 11.846], [-6.014, -0.273, 11.872], [-14.314, 0.344, 11.906], [-3.632, 6.13, 11.91], [-12.344, 6.098, 11.929], [-3.201, 14.25, 13.981], [-3.117, 8.798, 14.185], [-5.591, 7.25, 13.963], [-3.12, 11.484, 14.179], [-5.462, 9.935, 14.178], [-7.897, 8.308, 14.318], [-10.161, 6.836, 14.169], [-5.575, 12.623, 13.964], [-7.88, 10.944, 14.014], [-10.194, 9.545, 14.168], [-12.477, 8.064, 14.326], [-14.885, 6.438, 14.18], [-7.882, 13.789, 14.139], [-10.182, 12.282, 14.071], [-12.476, 10.773, 14.145], [-14.777, 9.146, 13.958], [-0.828, 7.582, 14.191], [-12.478, 13.615, 14.038], [-14.784, 11.936, 13.949], [-0.759, 10.313, 13.906], [-0.831, 13.062, 14.176], [-1.639, 14.469, 16.424], [-1.569, 9.048, 16.409], [-3.965, 7.441, 16.366], [-1.585, 11.73, 16.424], [-3.945, 10.184, 16.458], [-6.27, 8.634, 16.456], [-8.638, 7.012, 16.494], [-3.955, 12.914, 16.345], [-6.292, 11.379, 16.371], [-8.627, 9.802, 16.465], [-10.951, 8.245, 16.487], [-13.333, 6.676, 16.473], [-6.269, 14.1, 16.342], [-8.636, 12.493, 16.385], [-10.977, 10.979, 16.421], [-13.326, 9.444, 16.462], [-15.648, 7.881, 16.407], [-10.983, 13.683, 16.404], [-13.316, 12.178, 16.352], [-15.638, 10.599, 16.249], [-15.674, 13.306, 16.41], [-0.052, 6.517, 18.692], [-0.052, 9.246, 18.692], [-2.396, 7.687, 18.692], [-0.052, 11.976, 18.692], [-2.396, 10.416, 18.692], [-4.739, 8.857, 18.692], [-7.083, 7.297, 18.692], [-2.396, 13.145, 18.692], [-4.739, 11.586, 18.692], [-7.083, 10.026, 18.692], [-9.426, 8.467, 18.692], [-11.77, 6.907, 18.692], [-4.739, 14.315, 18.692], [-7.083, 12.755, 18.692], [-9.426, 11.196, 18.692], [-11.77, 9.636, 18.692], [-14.114, 8.077, 18.692], [-9.426, 13.925, 18.692], [-11.77, 12.366, 18.692], [-14.114, 10.806, 18.692], [-14.114, 13.535, 18.692], [-3.177, 14.445, 20.939], [-3.177, 8.986, 20.939], [-5.52, 7.427, 20.939], [-3.177, 11.716, 20.939], [-5.52, 10.156, 20.939], [-7.864, 8.597, 20.939], [-10.208, 7.037, 20.939], [-5.52, 12.885, 20.939], [-7.864, 11.326, 20.939], [-10.208, 9.766, 20.939], [-12.551, 8.207, 20.939], [-14.895, 6.647, 20.939], [-7.864, 14.055, 20.939], [-10.208, 12.495, 20.939], [-12.551, 10.936, 20.939], [-14.895, 9.376, 20.939], [-0.833, 7.817, 20.939], [-12.551, 13.665, 20.939], [-14.895, 12.106, 20.939], [-0.833, 10.546, 20.939], [-0.833, 13.275, 20.939]]}, "structure_relaxed_by_DFT": {"cell_angstrom": [[0.0, 8.187, 0.0], [-16.406, 0.0, 0.0], [0.0, 0.0, 26.439]], "elements": ["Sr", "Sr", "Sr", "Sr", "O", "O", "O", "O", "O", "O", "O", "O", "Sr", "Sr", "Sr", "Sr", "O", "O", "O", "O", "O", "O", "O", "O", "Zr", "Zr", "Zr", "Zr", "Zr", "Zr", "Zr", "Zr", "O", "O", "O", "O", "O", "O", "O", "O", "Sr", "Sr", "Sr", "Sr", "O", "O", "O", "O", "O", "O", "O", "O", "Sr", "Sr", "Sr", "Sr", "O", "O", "O", "O", "O", "O", "O", "O", "Zr", "Zr", "Zr", "Zr", "Zr", "Zr", "Zr", "Zr", "O", "O", "O", "O", "O", "O", "O", "O", "Pd", "Pd", "Pd", "Pd", "Pd", "Pd", "Pd", "Pd", "Pd", "Pd", "Pd", "Pd", "Pd", "Pd", "Pd", "Pd", "Pd", "Pd", "Pd", "Pd", "Pd", "Pd", "Pd", "Pd", "Pd", "Pd", "Pd", "Pd", "Pd", "Pd", "Pd", "Pd", "Pd", "Pd", "Pd", "Pd", "Pd", "Pd", "Pd", "Pd", "Pd", "Pd", "Pd", "Pd", "Pd", "Pd", "Pd", "Pd", "Pd", "Pd", "Pd", "Pd", "Pd", "Pd", "Pd", "Pd", "Pd", "Pd", "Pd", "Pd", "Pd", "Pd", "Pd", "Pd", "Pd", "Pd", "Pd", "Pd", "Pd", "Pd", "Pd", "Pd", "Pd", "Pd", "Pd", "Pd", "Pd", "Pd", "Pd", "Pd", "Pd", "Pd", "Pd", "Pd"], "positions_angstrom": [[-2.002, 6.142, 5.512], [-10.205, 6.142, 5.512], [-6.499, 6.141, 5.531], [-14.701, 6.141, 5.531], [-3.818, 3.743, 5.502], [-12.02, 3.743, 5.502], [-3.817, 0.35, 5.502], [-12.02, 0.35, 5.502], [-0.202, 4.5, 5.5], [-8.404, 4.5, 5.5], [-0.201, 7.784, 5.501], [-8.404, 7.784, 5.501], [-5.771, 2.047, 5.718], [-13.973, 2.047, 5.718], [-1.976, 2.047, 5.717], [-10.179, 2.047, 5.717], [-7.9, 2.047, 7.051], [-16.103, 2.047, 7.051], [-6.089, 4.44, 7.231], [-14.292, 4.44, 7.231], [-6.089, 7.843, 7.231], [-14.292, 7.843, 7.231], [-3.619, 6.141, 7.321], [-11.822, 6.141, 7.321], [-8.147, 0.014, 7.489], [-16.35, 0.014, 7.489], [-8.147, 4.08, 7.488], [-16.35, 4.08, 7.488], [-4.026, 8.182, 7.489], [-12.229, 8.182, 7.489], [-4.026, 4.1, 7.489], [-12.229, 4.1, 7.489], [-4.418, 2.047, 7.766], [-12.62, 2.047, 7.766], [-1.981, 3.769, 7.832], [-10.184, 3.769, 7.832], [-1.981, 0.325, 7.832], [-10.184, 0.325, 7.832], [-0.16, 6.141, 7.92], [-8.363, 6.141, 7.92], [-6.195, 6.15, 9.505], [-14.397, 6.12, 9.446], [-2.098, 6.152, 9.538], [-10.288, 6.136, 9.587], [-7.804, 3.757, 9.595], [-15.972, 3.732, 9.57], [-7.802, 0.385, 9.608], [-15.984, 0.357, 9.582], [-4.361, 4.422, 9.598], [-12.543, 4.411, 9.611], [-4.34, 7.852, 9.601], [-12.56, 7.831, 9.63], [-1.868, 2.036, 9.697], [-10.022, 2.046, 9.757], [-5.989, 2.072, 9.786], [-14.183, 2.035, 9.775], [-3.97, 2.038, 11.236], [-12.097, 2.025, 11.178], [-1.954, 4.155, 11.01], [-10.172, 4.151, 11.269], [-1.952, 8.122, 11.057], [-10.173, 8.12, 11.242], [-8.148, 6.158, 11.061], [-16.215, 6.145, 11.147], [-3.947, 8.171, 11.565], [-12.218, 8.182, 11.594], [-8.12, -0.052, 11.581], [-16.37, -0.035, 11.544], [-8.116, 4.179, 11.569], [-16.384, 4.128, 11.524], [-3.928, 4.102, 11.552], [-12.227, 4.052, 11.573], [-0.315, 2.053, 11.847], [-8.081, 2.077, 11.851], [-6.009, 4.233, 11.843], [-14.325, 3.822, 11.848], [-6.019, -0.232, 11.857], [-14.317, 0.338, 11.891], [-3.668, 6.13, 11.936], [-12.36, 6.106, 11.94], [-3.192, 14.221, 13.994], [-3.136, 8.768, 14.189], [-5.601, 7.195, 13.952], [-3.147, 11.456, 14.158], [-5.486, 9.892, 14.109], [-7.897, 8.298, 14.28], [-10.177, 6.811, 14.105], [-5.588, 12.592, 13.97], [-7.89, 10.942, 14.004], [-10.196, 9.512, 14.105], [-12.489, 8.034, 14.296], [-14.896, 6.424, 14.115], [-7.904, 13.77, 14.104], [-10.2, 12.256, 14.024], [-12.485, 10.735, 14.115], [-14.795, 9.132, 13.954], [-0.836, 7.558, 14.18], [-12.506, 13.566, 14.047], [-14.804, 11.904, 13.953], [-0.784, 10.287, 13.914], [-0.829, 13.043, 14.151], [-1.636, 14.454, 16.396], [-1.561, 9.047, 16.381], [-3.964, 7.426, 16.349], [-1.587, 11.72, 16.383], [-3.95, 10.17, 16.418], [-6.264, 8.626, 16.41], [-8.638, 7.009, 16.443], [-3.957, 12.898, 16.315], [-6.291, 11.358, 16.335], [-8.622, 9.795, 16.423], [-10.937, 8.242, 16.436], [-13.331, 6.664, 16.43], [-6.272, 14.089, 16.309], [-8.636, 12.486, 16.343], [-10.962, 10.971, 16.374], [-13.31, 9.436, 16.427], [-15.635, 7.873, 16.368], [-10.973, 13.681, 16.371], [-13.302, 12.164, 16.323], [-15.63, 10.59, 16.217], [-15.663, 13.302, 16.37], [-0.045, 6.536, 18.64], [-0.045, 9.265, 18.64], [-2.389, 7.705, 18.64], [-0.045, 11.994, 18.64], [-2.389, 10.434, 18.64], [-4.732, 8.875, 18.64], [-7.076, 7.315, 18.64], [-2.389, 13.164, 18.64], [-4.732, 11.604, 18.64], [-7.076, 10.044, 18.64], [-9.42, 8.485, 18.64], [-11.763, 6.926, 18.64], [-4.732, 14.333, 18.64], [-7.076, 12.774, 18.64], [-9.42, 11.214, 18.64], [-11.763, 9.655, 18.64], [-14.107, 8.095, 18.64], [-9.42, 13.943, 18.64], [-11.763, 12.384, 18.64], [-14.107, 10.824, 18.64], [-14.107, 13.553, 18.64], [-3.17, 14.463, 20.887], [-3.17, 9.005, 20.887], [-5.514, 7.445, 20.887], [-3.17, 11.734, 20.887], [-5.514, 10.174, 20.887], [-7.857, 8.615, 20.887], [-10.201, 7.055, 20.887], [-5.514, 12.904, 20.887], [-7.857, 11.344, 20.887], [-10.201, 9.785, 20.887], [-12.544, 8.225, 20.887], [-14.888, 6.666, 20.887], [-7.857, 14.073, 20.887], [-10.201, 12.514, 20.887], [-12.544, 10.954, 20.887], [-14.888, 9.395, 20.887], [-0.826, 7.835, 20.887], [-12.544, 13.683, 20.887], [-14.888, 12.124, 20.887], [-0.826, 10.564, 20.887], [-0.826, 13.294, 20.887]]}, "run_times": ["search of a film's placings with PET-MAD (164 atoms): 199 s on 16 vCPUs (AMD EPYC).", "r²SCAN+rVV10 relaxation of a slab, 5 runs (80 to 164 atoms): 155 to 557 s each on 16 vCPUs (AMD EPYC, Intel Xeon).", "r²SCAN+rVV10 levels of a slab (164 atoms): 183 s on 16 vCPUs (AMD EPYC)."]}